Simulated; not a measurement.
{"formula": "Cs4RbF5", "space_group": "I4/m", "property": "orbital make-up of the electronic states", "method": {"name": "r²SCAN, with Löwdin's projections of the states", "program": "our DFT code", "known_error": "In our tests on 61 crystals, our DFT code and VASP agreed within 0.05 eV on a centre and 1 point on a share nine times in ten, but another choice of orbitals often changes a share by 10 to 60% of itself, and typically moves a centre by 0.1 eV, or by 0.3 for an early metal's d and 0.7 for a metal's p."}, "notes": ["Our DFT code projects the states on free atoms' orbitals, made orthogonal by Löwdin's method, and our own script averages over energy, so counts and shares are approximate.", "A shell's centre is the mean energy of the middle 80% of its filled states, over all its element's atoms, and its marks are the means around their 10% and 90% points. Its count includes its share of the bonds, so a formally empty shell has one too.", "What a shell has below the lowest energy that is counted, as in the 2s bands of N, O and F, is left out, so its count can be short.", "Energies are from the valence-band top, and states are counted down to −12 eV, or −17 for Cs 5p and Rb 4p. A shell may have gaps between its marks, so its centre is a mean and needn't be a level. Weight in a distant band can pull a mark far out, and the centre too.", "The shares of the highest filled and the lowest empty state are means over any states that are degenerate with them. Those within 0.3 eV can differ, since a flatter band nearby can outweigh that state.", "The empty d shell of Cs isn't projected on, so the other atoms' shares take in part of that weight.", "These states are calculated without spin–orbit coupling, which would split Cs 5p and Rb 4p.", "The remaining notes are on the crystal's structure and ground state.", "The gap of a halide in r²SCAN is typically 25 to 35% too narrow, by our tests."], "caution": "Some of these results are doubtful; see the notes after them.", "values": {"filled_shells": {"Cs 5p": {"electrons_per_atom": 5.9, "centre_eV": -5.4, "lower_mark_eV": -5.9, "upper_mark_eV": -4.7}, "Rb 4p": {"electrons_per_atom": 6.0, "centre_eV": -7.85, "lower_mark_eV": -7.9, "upper_mark_eV": -7.8}, "F 2p": {"electrons_per_atom": 5.9, "centre_eV": -0.51, "lower_mark_eV": -0.9, "upper_mark_eV": -0.2}}, "shares_within_0.3_eV_of_the_valence_band_top_percent": {"F 2p": 92, "the rest": 8}, "shares_within_0.3_eV_of_the_conduction_band_bottom_percent": {"F 2p": 1, "the rest": 99}, "shares_of_the_highest_filled_state_percent": {"F 2p": 91, "the rest": 9}, "shares_of_the_lowest_empty_state_percent": {"the rest": 100}}, "structure": {"cell": {"a": 9.39, "c": 5.946}, "sites": [["Cs", "8h", 0.2011, 0.4017, 0], ["Rb", "2a", 0, 0, 0], ["F", "2b", 0, 0, 0.5], ["F", "8h", 0.0958, 0.7124, 0]], "relaxed_in": "r²SCAN", "starting_structure": "a calculated one from the Alexandria database"}, "ground_state": {"method": "r²SCAN", "program": "our DFT code", "energy_above_hull_meV_per_atom": 5, "magnetic_order": "none"}, "notes_on_the_results": {"notes": ["The highest energy at which Cs 5p holds most of the states is −4.96 eV, and the next band begins 4.05 eV above that. The highest energy at which Rb 4p holds most of the states is −7.81 eV, and the next band begins 1.70 eV above that.", "The rest of the states lies in shells that aren't named, such as most elements' outer s, or in no orbital, as between the atoms. At the conduction-band bottom it is so large that the named shells are a poor description. Most metals' empty p shells aren't projected on, so their neighbours' counts and shares take in part of that weight."]}, "run_times": {"this_property": ["Our DFT code, r²SCAN single point with density of states (10 atoms, 5×5×5 k-mesh, 11×11×11 k-mesh for the density of states): 25 s on 16 vCPUs (Intel Xeon)."]}}